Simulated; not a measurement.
{"material": "amorphous SiO₂/largely crystalline HfO₂ with an oxide layer of 50% Mg and 50% Sc, at 10.9×10¹⁴ cations/cm²", "family": "thinner and thicker dipole layers between amorphous silica and largely crystalline hafnia", "design": {"dopant": "Sc", "codopant": "Mg", "share": 50, "cations": 12}, "added_cations_1e14_per_cm2": {"Mg": 5.44, "Sc": 5.44}, "method": "Learned potentials made this structure. NEP89 quenched the two films, and PET-MAD relaxed them, and then, with every mass set to 25 u, melted the middle of the stack at 5000 K, held it at 3200 K for 4.5 ps, cooled it to 1400 K in 9 ps and then to 100 K, and relaxed it. r²SCAN at 500 eV (PAW, Γ point, dipole correction) then relaxed it for up to 12 steps, towards 0.12 eV/Å. Atoms tagged 0 stayed where the potentials put them, and those tagged 2 moved as one body. The undoped stacks' and crystalline oxides' values were calculated beforehand in the DFT code, with the same PAW files. A threshold shift is the vacuum step of a blank, which is the same stack with a layer of HfO₂, less this stack's. The blank's layer has as many cations as this one. What HSE06 adds to the blank is taken from a blank with eight. No cell was tested for whether bonds still join the silica to the hafnia.", "check_against_measurements": "At this dose the method failed its check. With La, Al and Y, mean shifts from the blank were 0.37 V off, where predicting no shift gives 0.29, though the three came out in the measured order. From the stack with no layer, which wasn't the check's zero, they were 0.20 V off. The measured values were interpolated or scaled from other doses, and the other elements and quantities are unchecked at this one. Measured with Mg alone, in other stacks: −0.2 V (Ritzenthaler et al., ICICDT 2015) and −0.5 V (Sato et al., VLSI Symposium 2008), both at unknown doses. Measured with Sc alone, in other stacks: −0.05 V for a whole film of its oxide, with fixed charge taken out (Adachi et al., ECS Transactions 11(4), 157, 2007).", "limits": "There is no silicon channel, gate metal or fixed charge, and the layer was put at the interface by hand. The potentials have no explicit long-range electrostatics. PET-MAD's energies favour large dipoles more than r²SCAN's do, so it probably exaggerates differences between layers. The slab's free faces can set its gap. The melt's height is fixed by an assumed volume for each oxide, which the added thickness mostly repeats.", "note": "This is one small glass. Its step scatters from glass to glass by 0.6 to 1.2 V, depending on the layer, so only the mean of many is a prediction. A state's shares are as the DFT code divides it among the atoms, and another division would give other shares.", "zero_of_the_shifts": "The blank only adds HfO₂ to HfO₂, which should shift nothing, yet its vacuum step lies 0.41 ± 0.05 V from that of the stack with no layer, for an unknown cause. So the zero of these shifts is unsure by about that much, and those from the blank were mostly more negative than the measured ones.", "threshold_shift_of_all_cells_V": {"mean": -0.558, "standard_error": 0.078, "cells": 127, "mean_from_the_stack_with_no_layer": -0.146}, "r2SCAN": {"vacuum_step_hafnia_less_silica_eV": -1.573, "slab_gap_eV": 4.007, "highest_filled_state_shares": {"O": 0.94, "Si": 0.04, "Hf": 0.0, "Mg": 0.02, "Sc": 0.0}, "lowest_empty_state_shares": {"O": 0.38, "Si": 0.0, "Hf": 0.55, "Mg": 0.0, "Sc": 0.07}, "threshold_shift_V": -0.75, "largest_force_left_eV_per_angstrom": 0.098, "dopants": {"Mg": {"effective_coordination_number": 3.97, "oxygen_bond_angstrom": 2.003, "share_of_its_oxygens_on_Si": 0.63, "share_of_its_oxygens_on_Hf": 0.26}, "Sc": {"effective_coordination_number": 4.96, "oxygen_bond_angstrom": 2.073, "share_of_its_oxygens_on_Si": 0.3, "share_of_its_oxygens_on_Hf": 0.57}}, "Si_O_Si_bridges": 41, "oxygens_on_one_Si": 14, "O_O_bonds": 0}, "structure_from_the_learned_potentials": {"cell_angstrom": [10.5, 10.5, 29.0], "elements": "O O O O O Si Si O Si Si Si Si O O O O O O Si O O O Si O Si Si O Si Si O O O O O O Si O O O O Si O O O O Si Si Si O O O Si Si Si O O O O O O O Si O O O Si O O Si Si O O Hf Hf O Hf Hf O Hf O O O O O Hf O O O O Hf O O Hf Hf Hf Hf Hf O Hf O O Hf Hf O O O O O O O O Hf O O Hf O Hf O O O O O Hf O O Hf O O O O O Hf O O O O Hf O Hf O O O Hf O O Mg O O Mg Sc O O O Sc O O O Sc Sc O Mg O Mg Mg Sc O O Sc O Mg O", "tags": "111000101010110100111100010011000101110011101011010100111101110001110000212121122211121111122121111122212111222222222221211111122122211121121222111111111111111111111111111", "positions_angstrom": [[7.919, 0.288, 10.359], [1.528, 7.91, 10.006], [2.357, 3.736, 13.5], [3.056, 2.138, 5.23], [9.836, 2.84, 7.522], [6.588, 8.017, 8.479], [9.467, 6.81, 12.27], [6.633, 6.939, 7.275], [2.941, 8.241, 9.321], [5.746, 5.693, 6.787], [4.345, 2.255, 10.878], [9.728, 3.36, 5.968], [10.049, 9.435, 10.103], [5.13, 1.522, 14.722], [7.892, 8.933, 8.325], [4.134, 0.668, 10.895], [4.562, 0.267, 6.397], [6.863, 2.815, 7.462], [6.553, 6.842, 11.514], [5.489, 9.889, 16.538], [8.294, 2.576, 11.68], [6.421, 7.432, 9.999], [1.737, 2.535, 6.063], [1.404, 1.349, 7.14], [3.181, 6.99, 6.643], [10.072, 5.069, 9.691], [0.522, 5.616, 8.472], [4.098, 9.515, 7.264], [0.702, 8.831, 11.056], [4.167, 9.769, 13.136], [2.936, 9.624, 8.415], [5.341, 8.984, 8.153], [10.031, 4.957, 6.093], [1.095, 1.977, 12.028], [1.696, 6.51, 6.241], [1.341, 2.691, 10.622], [3.91, 8.575, 10.607], [5.682, 7.684, 15.255], [3.284, 7.019, 8.277], [5.412, 4.876, 8.148], [3.604, 9.806, 11.637], [0.699, 1.643, 9.571], [6.497, 5.226, 11.475], [1.871, 3.975, 6.832], [2.968, 2.945, 10.43], [6.883, 3.196, 5.868], [1.393, 2.481, 13.531], [6.013, 2.142, 13.519], [3.531, 8.483, 6.141], [1.912, 9.726, 11.835], [0.426, 2.668, 5.108], [4.667, 7.067, 14.146], [5.512, 3.273, 8.263], [0.095, 1.511, 8.095], [9.784, 6.197, 10.823], [7.924, 7.382, 12.198], [0.593, 4.079, 10.493], [10.475, 2.788, 14.321], [6.562, 4.777, 5.738], [6.77, 0.839, 12.861], [9.313, 0.284, 12.726], [8.8, 9.989, 9.22], [9.449, 0.382, 7.997], [4.343, 6.039, 6.062], [8.344, 2.953, 5.26], [8.185, 1.0, 11.856], [5.547, 2.795, 9.828], [5.344, 7.162, 12.632], [0.892, 5.282, 6.933], [4.426, 1.811, 6.021], [4.299, 2.592, 7.444], [5.72, 2.302, 5.172], [7.38, 1.738, 23.462], [0.365, 2.961, 19.79], [2.128, 0.594, 23.882], [0.251, 8.154, 19.78], [3.88, 1.744, 23.462], [7.346, 1.383, 18.165], [9.176, 0.348, 18.266], [2.124, 5.848, 23.89], [0.377, 2.998, 21.883], [9.128, 8.287, 23.831], [5.795, 9.414, 20.086], [2.11, 9.352, 20.244], [3.864, 2.778, 19.734], [5.632, 0.594, 23.885], [6.969, 6.811, 17.995], [2.171, 3.146, 16.226], [0.355, 4.282, 18.151], [7.415, 2.825, 19.723], [9.201, 1.64, 19.81], [0.375, 5.523, 22.075], [3.875, 6.998, 23.46], [2.142, 0.168, 18.579], [9.128, 9.655, 22.353], [5.585, 5.447, 18.657], [7.428, 8.018, 19.703], [9.13, 4.087, 20.252], [0.119, 2.822, 16.416], [9.242, 6.908, 19.375], [9.125, 5.846, 23.892], [0.377, 1.74, 23.463], [5.629, 9.659, 22.357], [5.556, 6.866, 20.102], [5.627, 5.85, 23.889], [9.035, 6.972, 16.411], [9.182, 4.16, 16.156], [2.126, 4.172, 20.148], [7.38, 0.272, 22.064], [5.627, 3.036, 23.837], [9.128, 3.032, 23.845], [2.127, 9.661, 22.353], [2.124, 8.289, 23.825], [0.376, 8.249, 21.873], [7.378, 6.995, 23.462], [0.376, 0.276, 22.067], [9.127, 4.405, 22.37], [7.387, 2.995, 21.884], [5.624, 8.29, 23.831], [3.826, 9.371, 18.454], [3.878, 8.25, 21.873], [3.287, 7.832, 14.622], [2.174, 5.332, 18.107], [1.912, 6.897, 19.406], [0.425, 8.893, 14.824], [5.718, 0.189, 18.44], [0.386, 9.516, 18.288], [7.382, 8.244, 21.875], [3.876, 5.522, 22.076], [2.702, 10.117, 16.256], [3.881, 0.276, 22.069], [5.627, 4.41, 22.367], [2.129, 3.035, 23.837], [5.585, 4.165, 20.26], [2.031, 1.157, 14.298], [2.203, 1.586, 20.012], [0.376, 6.997, 23.459], [0.596, 1.631, 18.125], [3.786, 7.912, 19.784], [9.126, 0.589, 23.883], [9.084, 9.377, 20.233], [7.379, 5.522, 22.076], [2.124, 4.408, 22.366], [3.879, 2.998, 21.88], [3.919, 4.235, 18.22], [0.087, 6.936, 15.249], [4.407, 5.484, 14.367], [9.524, 1.011, 16.326], [5.929, 10.034, 14.455], [7.433, 8.133, 16.363], [0.039, 8.05, 12.305], [7.651, 9.34, 18.105], [6.843, 3.467, 13.913], [3.406, 1.54, 15.878], [4.028, 6.797, 17.938], [7.212, 4.242, 18.269], [9.66, 5.9, 13.599], [9.491, 10.29, 14.622], [2.164, 9.582, 14.272], [1.643, 5.96, 16.282], [5.465, 4.63, 12.999], [3.869, 1.404, 17.979], [2.67, 4.776, 15.038], [8.845, 4.055, 14.163], [8.838, 5.471, 17.736], [8.662, 4.513, 9.264], [4.974, 2.77, 12.317], [4.05, 8.512, 16.558], [5.576, 1.68, 19.908], [7.469, 3.815, 10.518], [7.784, 9.472, 14.959]]}, "structure_after_r2SCAN": {"cell_angstrom": [10.5, 10.5, 29.0], "elements": "O O O O O Si Si O Si Si Si Si O O O O O O Si O O O Si O Si Si O Si Si O O O O O O Si O O O O Si O O O O Si Si Si O O O Si Si Si O O O O O O O Si O O O Si O O Si Si O O Hf Hf O Hf Hf O Hf O O O O O Hf O O O O Hf O O Hf Hf Hf Hf Hf O Hf O O Hf Hf O O O O O O O O Hf O O Hf O Hf O O O O O Hf O O Hf O O O O O Hf O O O O Hf O Hf O O O Hf O O Mg O O Mg Sc O O O Sc O O O Sc Sc O Mg O Mg Mg Sc O O Sc O Mg O", "tags": "111000101010110100111100010011000101110011101011010100111101110001110000212121122211121111122121111122212111222222222221211111122122211121121222111111111111111111111111111", "positions_angstrom": [[7.888, 0.357, 10.296], [1.489, 7.908, 9.957], [2.318, 3.638, 13.343], [3.056, 2.138, 5.23], [9.836, 2.84, 7.522], [6.588, 8.017, 8.479], [9.419, 6.793, 12.177], [6.633, 6.939, 7.275], [2.917, 8.238, 9.305], [5.746, 5.693, 6.787], [4.291, 2.244, 10.817], [9.728, 3.36, 5.968], [10.005, 9.442, 10.095], [5.056, 1.512, 14.634], [7.892, 8.933, 8.325], [4.066, 0.66, 10.831], [4.562, 0.267, 6.397], [6.863, 2.815, 7.462], [6.532, 6.816, 11.47], [5.334, 9.813, 16.326], [8.323, 2.618, 11.7], [6.396, 7.426, 9.976], [1.737, 2.535, 6.063], [1.404, 1.349, 7.14], [3.181, 6.99, 6.643], [10.04, 5.055, 9.647], [0.522, 5.616, 8.472], [4.098, 9.515, 7.264], [0.663, 8.818, 11.01], [4.12, 9.772, 13.088], [2.936, 9.624, 8.415], [5.341, 8.984, 8.153], [10.031, 4.957, 6.093], [1.085, 1.882, 11.918], [1.696, 6.51, 6.241], [1.324, 2.713, 10.581], [3.878, 8.557, 10.593], [5.528, 7.533, 15.166], [3.284, 7.019, 8.277], [5.412, 4.876, 8.148], [3.56, 9.804, 11.593], [0.694, 1.657, 9.548], [6.519, 5.203, 11.415], [1.871, 3.975, 6.832], [2.942, 2.977, 10.356], [6.883, 3.196, 5.868], [1.333, 2.404, 13.412], [5.942, 2.144, 13.45], [3.531, 8.483, 6.141], [1.871, 9.705, 11.789], [0.426, 2.668, 5.108], [4.539, 6.986, 14.01], [5.512, 3.273, 8.263], [0.095, 1.511, 8.095], [9.701, 6.236, 10.707], [7.885, 7.39, 12.16], [0.54, 4.089, 10.512], [10.405, 2.753, 14.141], [6.562, 4.777, 5.738], [6.735, 0.873, 12.775], [9.276, 0.25, 12.617], [8.776, 10.008, 9.201], [9.449, 0.382, 7.997], [4.343, 6.039, 6.062], [8.344, 2.953, 5.26], [8.16, 1.033, 11.801], [5.532, 2.769, 9.813], [5.284, 7.112, 12.535], [0.892, 5.282, 6.933], [4.426, 1.811, 6.021], [4.299, 2.592, 7.444], [5.72, 2.302, 5.172], [7.238, 1.603, 23.208], [0.227, 2.831, 19.547], [1.985, 0.459, 23.628], [0.107, 8.033, 19.535], [3.737, 1.61, 23.208], [7.208, 1.262, 17.94], [9.032, 0.223, 18.042], [1.982, 5.713, 23.636], [0.235, 2.863, 21.629], [8.985, 8.153, 23.577], [5.669, 9.286, 19.855], [1.954, 9.222, 19.994], [3.73, 2.651, 19.491], [5.49, 0.459, 23.631], [6.838, 6.69, 17.771], [2.046, 3.089, 16.066], [0.209, 4.174, 17.93], [7.275, 2.702, 19.475], [9.071, 1.517, 19.565], [0.233, 5.388, 21.821], [3.733, 6.863, 23.206], [1.995, 0.04, 18.341], [8.986, 9.521, 22.099], [5.45, 5.326, 18.421], [7.29, 7.89, 19.465], [8.988, 3.962, 19.997], [-0.013, 2.738, 16.216], [9.097, 6.788, 19.155], [8.983, 5.711, 23.638], [0.234, 1.606, 23.209], [5.486, 9.524, 22.103], [5.416, 6.733, 19.871], [5.485, 5.715, 23.635], [8.929, 6.862, 16.224], [9.047, 4.053, 15.943], [1.995, 4.048, 19.891], [7.238, 0.138, 21.81], [5.484, 2.901, 23.583], [8.986, 2.898, 23.591], [1.984, 9.527, 22.099], [1.982, 8.154, 23.571], [0.234, 8.114, 21.618], [7.236, 6.86, 23.208], [0.234, 0.141, 21.813], [8.985, 4.27, 22.116], [7.244, 2.861, 21.63], [5.481, 8.155, 23.577], [3.705, 9.256, 18.256], [3.736, 8.115, 21.619], [3.15, 7.752, 14.424], [2.05, 5.199, 17.892], [1.758, 6.771, 19.171], [0.305, 8.823, 14.742], [5.584, 0.076, 18.232], [0.238, 9.391, 18.039], [7.24, 8.11, 21.621], [3.734, 5.387, 21.822], [2.569, 10.032, 16.112], [3.738, 0.141, 21.815], [5.485, 4.275, 22.113], [1.987, 2.9, 23.583], [5.447, 4.037, 20.013], [1.911, 1.081, 14.208], [2.072, 1.458, 19.783], [0.233, 6.862, 23.205], [0.475, 1.51, 17.893], [3.637, 7.772, 19.549], [8.984, 0.454, 23.629], [8.947, 9.262, 19.985], [7.237, 5.387, 21.822], [1.982, 4.274, 22.112], [3.737, 2.863, 21.626], [3.799, 4.113, 17.976], [-0.004, 6.86, 15.102], [4.272, 5.407, 14.197], [9.374, 0.929, 16.114], [5.814, 10.036, 14.337], [7.311, 7.991, 16.16], [0.011, 8.013, 12.249], [7.518, 9.219, 17.87], [6.754, 3.475, 13.825], [3.299, 1.482, 15.732], [3.881, 6.678, 17.719], [7.069, 4.118, 18.032], [9.616, 5.823, 13.452], [9.35, 10.173, 14.486], [2.027, 9.505, 14.16], [1.51, 5.874, 16.089], [5.393, 4.61, 12.87], [3.741, 1.296, 17.778], [2.551, 4.712, 14.859], [8.774, 3.973, 13.928], [8.701, 5.344, 17.523], [8.642, 4.487, 9.204], [4.895, 2.749, 12.257], [3.918, 8.416, 16.378], [5.443, 1.554, 19.689], [7.48, 3.791, 10.478], [7.635, 9.365, 14.778]]}, "run_times": ["melt and quench of 2 cells with the learned potential PET-MAD, 64 runs (171 atoms): 2,186 to 6,576 s each on 4 vCPUs (AMD EPYC, Intel Xeon).", "r²SCAN relaxation, 127 runs (171 atoms): 106 to 808 s each on 16 vCPUs (AMD EPYC, Intel Xeon).", "HSE06 single point, 4 runs (171 atoms): 643 to 748 s each on 16 vCPUs (AMD EPYC)."]}